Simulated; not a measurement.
{"material": "amorphous Sc₀.₆Al₀.₄O₁.₅ on Si", "family": "amorphous insulators on silicon, germanium and other cubic channels", "design": {"channel": "Si", "host": "Sc", "guest": "Al", "share": 0.4, "nitrogen": 0}, "what": "one periodic stack of amorphous Sc₀.₆Al₀.₄O₁.₅ and Si(001), with two interfaces", "formula": "Al20Sc30O91Si88", "method": "A stack is periodic, with two abrupt interfaces on Si(001), and has no native oxide, interlayer, hydrogen or fixed charge. The insulator has just enough extra anions to take the electrons of the faces' cut bonds. The insulator was melted and quenched between the faces by the learned potential PET-MAD, with every mass set to 25 u, under restraints that keep the channel whole, its back bonds free of anions, the anions apart and the film unpolarised. Then r²SCAN relaxed it for up to about eight steps at one k-point, with the channel's inner planes held, and lined up the two sides by the potentials at their atoms. The insulator's edges are medians over 6 cells of the glass alone, which PET-MAD quenched and r²SCAN relaxed. They are from PBE0 with 1/ε∞ of exact exchange, in one snapshot of PET-MAD's zero-point and 300 K vibrations. The channel's edges are HSE06's at r²SCAN's lattice, with the valence edge raised as spin–orbit coupling raises r²SCAN's. The code is our DFT code, but for the channel's lattice and spin–orbit shift and the glass's ε∞, which are VASP's.", "check_against_measurements": {"summary": "This method failed its check, against internal photoemission from one group on 12 channels and photoemission from seven groups on silicon. Between channels, a change in the insulator's conduction edge over the channel's valence edge was 0.68 eV off (root mean square), where 0.5 was allowed and predicting no change gives 0.70. A change of insulator was 0.69 eV off for electrons, against 0.64, and 0.87 for holes, against 0.92. Without silica, both were about twice as far off as predicting no change. Against internal photoemission, the conduction edges of insulators other than silica lay 0.5 eV too low on silicon, on average, and 0.5 eV too high on germanium. Barriers for holes were 0.7 eV too high on average, and Al₂O₃'s and HfO₂'s on silicon 0.9 to 2.3 eV too high. Nine of the alloy channels weren't compared, SiGe among them. The channel's gap, which the barrier for electrons subtracts, is unchecked, as are the density, the permittivity and the bonds.", "properties": {}}, "caveats": ["The potential feels no long-range field, and it sets where the ions near the interface end up, and so the interface's dipole. Melting eight pairs again in r²SCAN moved their mean barriers by up to 0.7 eV, and the standard errors leave that out.", "A stack has a gap if r²SCAN gives it over 0.3 eV at its one k-point. The others are averaged in, and the mean is unsound if they are the majority.", "By our own rule, a cell is partly crystallised if its cations' strongest Bragg peak is over half a perfect crystal's. Glassy ones have 0.15 to 0.4 of it, and some lie between.", "The hybrid's gaps of these glasses can miss those of real films by about 2 eV either way. Silica's is 9.9 eV against a measured 8.9 (Afanas'ev and Stesmans, 2000)."], "against_photoemission": "This very pair wasn't compared. In the check's Sc₂O₃ on Si, the insulator's conduction edge over the channel's valence edge is 0.33 eV below one group's measured value, and the barrier for holes is 0.51 eV above what follows from that group's gap of the insulator. This design may miss by another amount.", "this_stack": {"electron_barrier_ev": 1.015, "hole_barrier_ev": 4.32, "r2scan_gap_at_one_k_point_ev": 1.167}, "mean_of_all_stacks": {"electron_barrier_ev": 1.591, "hole_barrier_ev": 3.744, "percent_with_a_gap": 100.0}, "partly_crystallised": false, "strongest_bragg_peak_of_the_cations": 0.252, "mean_atom_of_the_channel_faces": {"bonds_to_insulator_anions": 2.0, "bonds_to_insulator_cations": 0.0, "bonds_along_the_face": 0.0, "share_with_under_four_bonds": 0.0}, "largest_force_left_ev_angstrom": 0.117, "quench_ps": 13.8, "structure_from_learned_potential": {"lattice_angstrom": [[10.88, 0.0, 0.0], [0.0, 10.88, 0.0], [0.0, 0.0, 30.931]], "sites_fractional": [["Si", 0.0249, 0.0066, 0.4405], ["Si", 0.2428, 0.2057, 0.4495], ["Si", 0.981, 0.4925, 0.4407], ["Si", 0.2823, 0.7705, 0.4366], ["Si", 0.4838, 0.9784, 0.4359], ["Si", 0.788, 0.2685, 0.4421], ["Si", 0.5172, 0.521, 0.4326], ["Si", 0.722, 0.7268, 0.4398], ["Si", 0.1358, 0.3722, 0.4047], ["Si", 0.3717, 0.1199, 0.3951], ["Si", 0.1316, 0.8726, 0.3949], ["Si", 0.38, 0.63, 0.3905], ["Si", 0.6317, 0.368, 0.3979], ["Si", 0.884, 0.1217, 0.3976], ["Si", 0.626, 0.8712, 0.3941], ["Si", 0.872, 0.6264, 0.3956], ["Si", 0.0075, 0.2541, 0.3546], ["Si", 0.2489, 0.9998, 0.3503], ["Si", 0.9999, 0.7501, 0.3525], ["Si", 0.2483, 0.4961, 0.3538], ["Si", 0.5003, 0.2488, 0.3534], ["Si", 0.7529, 0.0017, 0.353], ["Si", 0.5035, 0.7535, 0.3486], ["Si", 0.7499, 0.4977, 0.3519], ["Si", 0.125, 0.125, 0.3078], ["Si", 0.375, 0.375, 0.3078], ["Si", 0.125, 0.625, 0.3078], ["Si", 0.375, 0.875, 0.3078], ["Si", 0.625, 0.125, 0.3078], ["Si", 0.875, 0.375, 0.3078], ["Si", 0.625, 0.625, 0.3078], ["Si", 0.875, 0.875, 0.3078], ["Si", 0.0, 0.0, 0.2638], ["Si", 0.25, 0.25, 0.2638], ["Si", 0.0, 0.5, 0.2638], ["Si", 0.25, 0.75, 0.2638], ["Si", 0.5, 0.0, 0.2638], ["Si", 0.75, 0.25, 0.2638], ["Si", 0.5, 0.5, 0.2638], ["Si", 0.75, 0.75, 0.2638], ["Si", 0.125, 0.375, 0.2198], ["Si", 0.375, 0.125, 0.2198], ["Si", 0.125, 0.875, 0.2198], ["Si", 0.375, 0.625, 0.2198], ["Si", 0.625, 0.375, 0.2198], ["Si", 0.875, 0.125, 0.2198], ["Si", 0.625, 0.875, 0.2198], ["Si", 0.875, 0.625, 0.2198], ["Si", 0.0, 0.25, 0.1759], ["Si", 0.25, 0.0, 0.1759], ["Si", 0.0, 0.75, 0.1759], ["Si", 0.25, 0.5, 0.1759], ["Si", 0.5, 0.25, 0.1759], ["Si", 0.75, 0.0, 0.1759], ["Si", 0.5, 0.75, 0.1759], ["Si", 0.75, 0.5, 0.1759], ["Si", 0.125, 0.125, 0.1319], ["Si", 0.375, 0.375, 0.1319], ["Si", 0.125, 0.625, 0.1319], ["Si", 0.375, 0.875, 0.1319], ["Si", 0.625, 0.125, 0.1319], ["Si", 0.875, 0.375, 0.1319], ["Si", 0.625, 0.625, 0.1319], ["Si", 0.875, 0.875, 0.1319], ["Si", 0.9933, 0.002, 0.0879], ["Si", 0.2448, 0.2603, 0.0876], ["Si", 0.9969, 0.5029, 0.0865], ["Si", 0.255, 0.7469, 0.0875], ["Si", 0.4928, 0.0049, 0.0888], ["Si", 0.7471, 0.2548, 0.0871], ["Si", 0.4949, 0.5015, 0.0855], ["Si", 0.7483, 0.7569, 0.0874], ["Si", 0.1205, 0.3807, 0.0402], ["Si", 0.3713, 0.136, 0.0455], ["Si", 0.1265, 0.876, 0.0482], ["Si", 0.369, 0.6218, 0.0379], ["Si", 0.6237, 0.3795, 0.0411], ["Si", 0.8681, 0.1289, 0.0427], ["Si", 0.6141, 0.8807, 0.0451], ["Si", 0.8789, 0.6379, 0.0429], ["Si", 0.0125, 0.2325, 0.9984], ["Si", 0.2214, 0.0279, 0.0073], ["Si", 0.0315, 0.742, 0.9993], ["Si", 0.2219, 0.5175, 0.99], ["Si", 0.5093, 0.2367, 0.9978], ["Si", 0.7165, 0.0248, 0.0017], ["Si", 0.5178, 0.736, 0.9984], ["Si", 0.7317, 0.5343, 0.0017], ["O", 0.3821, 0.8759, 0.4535], ["Sc", 0.7838, 0.3647, 0.8392], ["Sc", 0.2359, 0.4767, 0.5907], ["Al", 0.5209, 0.5931, 0.8229], ["O", 0.4485, 0.8989, 0.721], ["O", 0.0682, 0.2207, 0.727], ["O", 0.4843, 0.7893, 0.9516], ["O", 0.633, 0.029, 0.8899], ["Al", 0.1676, 0.9649, 0.7843], ["Al", 0.349, 0.1851, 0.5502], ["O", 0.9999, 0.561, 0.4865], ["O", 0.4122, 0.8741, 0.6166], ["O", 0.1842, 0.9573, 0.7276], ["O", 0.5861, 0.5392, 0.5768], ["O", 0.9934, 0.8277, 0.9594], ["Al", 0.8572, 0.3811, 0.9264], ["O", 0.7713, 0.4706, 0.6294], ["O", 0.7858, 0.2438, 0.5875], ["O", 0.2599, 0.4533, 0.9447], ["O", 0.1043, 0.6125, 0.5642], ["O", 0.6903, 0.5456, 0.8373], ["O", 0.6181, 0.1336, 0.9808], ["O", 0.3426, 0.3436, 0.5679], ["O", 0.6511, 0.2782, 0.8028], ["Sc", 0.3119, 0.9589, 0.6828], ["O", 0.4826, 0.0953, 0.567], ["Sc", 0.3149, 0.335, 0.8984], ["O", 0.9568, 0.2693, 0.8403], ["O", 0.9062, 0.478, 0.8817], ["Al", 0.0124, 0.8812, 0.9076], ["O", 0.936, 0.9704, 0.7011], ["O", 0.5088, 0.7509, 0.8436], ["Al", 0.2625, 0.0231, 0.9142], ["O", 0.0432, 0.8657, 0.7875], ["Sc", 0.4446, 0.2796, 0.7001], ["O", 0.9801, 0.9416, 0.485], ["Al", 0.7699, 0.9593, 0.905], ["O", 0.459, 0.2744, 0.9493], ["O", 0.3499, 0.6074, 0.5548], ["O", 0.9154, 0.0062, 0.8888], ["O", 0.7218, 0.9857, 0.6439], ["O", 0.5755, 0.1426, 0.7247], ["O", 0.2046, 0.3565, 0.8426], ["O", 0.8867, 0.378, 0.4522], ["O", 0.7205, 0.0043, 0.5569], ["O", 0.7169, 0.8152, 0.8823], ["Al", 0.2091, 0.5893, 0.7807], ["Sc", 0.0575, 0.8151, 0.7189], ["O", 0.8266, 0.2331, 0.7294], ["O", 0.7625, 0.7858, 0.485], ["O", 0.7906, 0.4998, 0.9551], ["Sc", 0.0433, 0.4429, 0.836], ["O", 0.1278, 0.4442, 0.7669], ["O", 0.2874, 0.9717, 0.9655], ["O", 0.6002, 0.6849, 0.7759], ["O", 0.588, 0.3887, 0.7285], ["Al", 0.6724, 0.2577, 0.7462], ["Sc", 0.2111, 0.2778, 0.7799], ["Al", 0.2251, 0.691, 0.5328], ["O", 0.1928, 0.8359, 0.5566], ["O", 0.3264, 0.1393, 0.6725], ["O", 0.465, 0.4513, 0.8421], ["O", 0.8842, 0.4586, 0.7911], ["Sc", 0.0609, 0.1366, 0.8676], ["Sc", 0.5842, 0.9524, 0.6007], ["O", 0.128, 0.1068, 0.4618], ["Sc", 0.4635, 0.6651, 0.6118], ["Sc", 0.0583, 0.7795, 0.6075], ["Al", 0.2763, 0.9325, 0.5924], ["Al", 0.8743, 0.2639, 0.5376], ["Al", 0.4934, 0.3134, 0.8168], ["O", 0.8125, 0.7154, 0.6482], ["O", 0.1745, 0.1099, 0.8101], ["O", 0.6385, 0.7761, 0.5861], ["Al", 0.8975, 0.6141, 0.6826], ["O", 0.9726, 0.1451, 0.5521], ["O", 0.315, 0.2152, 0.4949], ["O", 0.1227, 0.3703, 0.6241], ["O", 0.114, 0.1232, 0.989], ["O", 0.9497, 0.9091, 0.579], ["O", 0.9704, 0.7517, 0.8779], ["Al", 0.9393, 0.132, 0.7047], ["O", 0.5867, 0.6135, 0.6557], ["O", 0.7374, 0.2987, 0.8992], ["O", 0.2249, 0.7042, 0.4783], ["O", 0.9603, 0.2842, 0.9522], ["O", 0.2376, 0.0732, 0.5672], ["O", 0.621, 0.6183, 0.4513], ["Al", 0.7191, 0.632, 0.6083], ["Sc", 0.7686, 0.6, 0.7708], ["Sc", 0.6398, 0.3625, 0.5963], ["O", 0.1226, 0.6304, 0.9819], ["O", 0.4363, 0.4671, 0.4714], ["O", 0.9919, 0.4693, 0.6827], ["Sc", 0.8544, 0.0675, 0.6032], ["O", 0.778, 0.22, 0.4934], ["O", 0.0984, 0.6245, 0.8199], ["Sc", 0.6732, 0.8316, 0.8111], ["O", 0.7675, 0.9529, 0.9605], ["O", 0.7812, 0.5168, 0.7117], ["O", 0.96, 0.1854, 0.6503], ["O", 0.5343, 0.9685, 0.7991], ["Sc", 0.7869, 0.8655, 0.6904], ["O", 0.1771, 0.9037, 0.6378], ["O", 0.8492, 0.6529, 0.5654], ["O", 0.4573, 0.2173, 0.8616], ["O", 0.8361, 0.7267, 0.8132], ["O", 0.5516, 0.3519, 0.6515], ["O", 0.1886, 0.6734, 0.7324], ["O", 0.0494, 0.6883, 0.6633], ["Sc", 0.5892, 0.1938, 0.9091], ["Sc", 0.1791, 0.5434, 0.6853], ["Sc", 0.9517, 0.3825, 0.7381], ["O", 0.1389, 0.9573, 0.8874], ["Sc", 0.7894, 0.8265, 0.5443], ["O", 0.5532, 0.0505, 0.4739], ["Al", 0.5675, 0.9914, 0.7429], ["O", 0.2176, 0.178, 0.9035], ["O", 0.3651, 0.6177, 0.791], ["O", 0.6256, 0.6338, 0.9894], ["Sc", 0.1719, 0.2436, 0.6694], ["Sc", 0.5232, 0.8604, 0.8967], ["O", 0.5785, 0.3131, 0.5374], ["O", 0.3921, 0.9838, 0.8845], ["Sc", 0.4657, 0.4569, 0.5323], ["O", 0.301, 0.9026, 0.8048], ["Al", 0.6437, 0.4747, 0.6807], ["Al", 0.9602, 0.5583, 0.5403], ["Sc", 0.6187, 0.1356, 0.5233], ["Sc", 0.3899, 0.0587, 0.8271], ["Sc", 0.4194, 0.7912, 0.7784], ["Al", 0.9972, 0.7499, 0.8222], ["O", 0.3004, 0.5828, 0.6385], ["O", 0.7037, 0.9068, 0.7461], ["O", 0.8943, 0.72, 0.7282], ["O", 0.9374, 0.4042, 0.5558], ["Sc", 0.8078, 0.6483, 0.8772], ["O", 0.3917, 0.2461, 0.7775], ["Sc", 0.0726, 0.0069, 0.5348], ["Sc", 0.9312, 0.3607, 0.6234], ["O", 0.275, 0.3694, 0.6992]]}, "structure_after_r2scan": {"lattice_angstrom": [[10.88, 0.0, 0.0], [0.0, 10.88, 0.0], [0.0, 0.0, 30.931]], "sites_fractional": [["Si", 0.0258, 0.0041, 0.4399], ["Si", 0.2425, 0.2027, 0.4493], ["Si", 0.982, 0.4888, 0.4405], ["Si", 0.2834, 0.7675, 0.436], ["Si", 0.4828, 0.9741, 0.4353], ["Si", 0.79, 0.2663, 0.442], ["Si", 0.5194, 0.5182, 0.4322], ["Si", 0.7223, 0.7219, 0.4392], ["Si", 0.1375, 0.3699, 0.4055], ["Si", 0.372, 0.1182, 0.3956], ["Si", 0.1321, 0.8698, 0.395], ["Si", 0.3816, 0.6274, 0.3905], ["Si", 0.6328, 0.3649, 0.3982], ["Si", 0.8842, 0.1193, 0.3978], ["Si", 0.6271, 0.8686, 0.3946], ["Si", 0.8733, 0.6236, 0.3959], ["Si", 0.0074, 0.2533, 0.3547], ["Si", 0.2486, 0.9989, 0.3503], ["Si", 0.9993, 0.749, 0.3522], ["Si", 0.2482, 0.4953, 0.3536], ["Si", 0.5, 0.2478, 0.3532], ["Si", 0.7521, 0.0001, 0.3528], ["Si", 0.5034, 0.7529, 0.3485], ["Si", 0.7498, 0.4966, 0.3519], ["Si", 0.125, 0.125, 0.3078], ["Si", 0.375, 0.375, 0.3078], ["Si", 0.125, 0.625, 0.3078], ["Si", 0.375, 0.875, 0.3078], ["Si", 0.625, 0.125, 0.3078], ["Si", 0.875, 0.375, 0.3078], ["Si", 0.625, 0.625, 0.3078], ["Si", 0.875, 0.875, 0.3078], ["Si", 0.0, 0.0, 0.2638], ["Si", 0.25, 0.25, 0.2638], ["Si", 0.0, 0.5, 0.2638], ["Si", 0.25, 0.75, 0.2638], ["Si", 0.5, 0.0, 0.2638], ["Si", 0.75, 0.25, 0.2638], ["Si", 0.5, 0.5, 0.2638], ["Si", 0.75, 0.75, 0.2638], ["Si", 0.125, 0.375, 0.2198], ["Si", 0.375, 0.125, 0.2198], ["Si", 0.125, 0.875, 0.2198], ["Si", 0.375, 0.625, 0.2198], ["Si", 0.625, 0.375, 0.2198], ["Si", 0.875, 0.125, 0.2198], ["Si", 0.625, 0.875, 0.2198], ["Si", 0.875, 0.625, 0.2198], ["Si", 0.0, 0.25, 0.1759], ["Si", 0.25, 0.0, 0.1759], ["Si", 0.0, 0.75, 0.1759], ["Si", 0.25, 0.5, 0.1759], ["Si", 0.5, 0.25, 0.1759], ["Si", 0.75, 0.0, 0.1759], ["Si", 0.5, 0.75, 0.1759], ["Si", 0.75, 0.5, 0.1759], ["Si", 0.125, 0.125, 0.1319], ["Si", 0.375, 0.375, 0.1319], ["Si", 0.125, 0.625, 0.1319], ["Si", 0.375, 0.875, 0.1319], ["Si", 0.625, 0.125, 0.1319], ["Si", 0.875, 0.375, 0.1319], ["Si", 0.625, 0.625, 0.1319], ["Si", 0.875, 0.875, 0.1319], ["Si", 0.9938, 0.0011, 0.0883], ["Si", 0.2457, 0.2589, 0.0881], ["Si", 0.9967, 0.5025, 0.0868], ["Si", 0.2548, 0.7463, 0.0877], ["Si", 0.4937, 0.004, 0.0891], ["Si", 0.7468, 0.2544, 0.0871], ["Si", 0.4958, 0.501, 0.0854], ["Si", 0.7488, 0.7556, 0.0876], ["Si", 0.1198, 0.3784, 0.0414], ["Si", 0.3705, 0.1329, 0.0458], ["Si", 0.1254, 0.8741, 0.0485], ["Si", 0.3683, 0.6203, 0.0382], ["Si", 0.6247, 0.3794, 0.0402], ["Si", 0.8677, 0.1267, 0.0433], ["Si", 0.614, 0.8787, 0.0454], ["Si", 0.8784, 0.6361, 0.0428], ["Si", 0.0123, 0.2307, 0.0001], ["Si", 0.2204, 0.0254, 0.0078], ["Si", 0.0319, 0.7379, 0.0003], ["Si", 0.2207, 0.513, 0.9919], ["Si", 0.5094, 0.2336, 0.9993], ["Si", 0.7175, 0.0217, 0.0027], ["Si", 0.5167, 0.7349, 0.9996], ["Si", 0.7319, 0.5357, 0.0004], ["O", 0.3814, 0.8728, 0.4541], ["Sc", 0.7856, 0.3561, 0.8396], ["Sc", 0.2342, 0.4688, 0.589], ["Al", 0.5248, 0.5869, 0.8231], ["O", 0.4522, 0.8896, 0.7214], ["O", 0.0692, 0.2091, 0.727], ["O", 0.4812, 0.7883, 0.9524], ["O", 0.6333, 0.0223, 0.8899], ["Al", 0.1686, 0.9548, 0.784], ["Al", 0.3503, 0.1775, 0.5499], ["O", 0.0016, 0.557, 0.4866], ["O", 0.4132, 0.8664, 0.6168], ["O", 0.1864, 0.9426, 0.7275], ["O", 0.585, 0.5317, 0.5769], ["O", 0.9931, 0.8219, 0.9597], ["Al", 0.8556, 0.3793, 0.9275], ["O", 0.7715, 0.4641, 0.6294], ["O", 0.7876, 0.2371, 0.5877], ["O", 0.2568, 0.4452, 0.9464], ["O", 0.1033, 0.6067, 0.5639], ["O", 0.6924, 0.5392, 0.8389], ["O", 0.6183, 0.1304, 0.9815], ["O", 0.343, 0.3355, 0.5686], ["O", 0.6518, 0.2704, 0.803], ["Sc", 0.3149, 0.9468, 0.6827], ["O", 0.4851, 0.0898, 0.5674], ["Sc", 0.3137, 0.3235, 0.9018], ["O", 0.959, 0.2608, 0.8394], ["O", 0.9077, 0.4688, 0.8814], ["Al", 0.0129, 0.8709, 0.9077], ["O", 0.9375, 0.9604, 0.7002], ["O", 0.5092, 0.7433, 0.8441], ["Al", 0.2614, 0.0126, 0.9142], ["O", 0.0461, 0.8534, 0.7875], ["Sc", 0.4448, 0.2684, 0.6991], ["O", 0.9813, 0.9383, 0.4847], ["Al", 0.7695, 0.952, 0.9056], ["O", 0.4578, 0.2683, 0.9501], ["O", 0.3479, 0.599, 0.5541], ["O", 0.915, 0.9952, 0.8878], ["O", 0.7216, 0.9777, 0.6439], ["O", 0.5759, 0.1333, 0.7249], ["O", 0.2074, 0.3469, 0.8438], ["O", 0.8871, 0.376, 0.4538], ["O", 0.7218, 0.997, 0.5571], ["O", 0.7173, 0.8067, 0.8834], ["Al", 0.208, 0.5786, 0.7798], ["Sc", 0.0582, 0.8023, 0.7186], ["O", 0.8269, 0.2232, 0.73], ["O", 0.7638, 0.7816, 0.4847], ["O", 0.7885, 0.506, 0.9521], ["Sc", 0.0466, 0.4338, 0.8372], ["O", 0.1273, 0.4304, 0.7685], ["O", 0.2842, 0.9663, 0.9658], ["O", 0.6019, 0.6763, 0.7767], ["O", 0.5844, 0.3785, 0.7286], ["Al", 0.6719, 0.2495, 0.7463], ["Sc", 0.2121, 0.2664, 0.7821], ["Al", 0.224, 0.6839, 0.5316], ["O", 0.1948, 0.8281, 0.5565], ["O", 0.3263, 0.1281, 0.6732], ["O", 0.4671, 0.4458, 0.8398], ["O", 0.8833, 0.45, 0.7911], ["Sc", 0.0593, 0.1239, 0.8672], ["Sc", 0.5854, 0.9451, 0.6002], ["O", 0.1281, 0.1035, 0.4626], ["Sc", 0.4618, 0.6556, 0.6108], ["Sc", 0.0602, 0.7711, 0.6066], ["Al", 0.2773, 0.9246, 0.5924], ["Al", 0.8766, 0.2573, 0.5377], ["Al", 0.4945, 0.3045, 0.8181], ["O", 0.8068, 0.7074, 0.6488], ["O", 0.1675, 0.0998, 0.8098], ["O", 0.6382, 0.7688, 0.5857], ["Al", 0.8924, 0.6042, 0.6823], ["O", 0.9734, 0.1378, 0.5528], ["O", 0.3145, 0.2115, 0.4952], ["O", 0.1236, 0.3707, 0.6272], ["O", 0.1137, 0.122, 0.9895], ["O", 0.9513, 0.9011, 0.5792], ["O", 0.9707, 0.7403, 0.8785], ["Al", 0.9393, 0.1222, 0.7047], ["O", 0.5806, 0.604, 0.6554], ["O", 0.7379, 0.2937, 0.9001], ["O", 0.2255, 0.6997, 0.4776], ["O", 0.958, 0.2849, 0.9543], ["O", 0.2394, 0.066, 0.568], ["O", 0.6211, 0.6151, 0.4525], ["Al", 0.7175, 0.6247, 0.6078], ["Sc", 0.771, 0.5927, 0.7707], ["Sc", 0.6397, 0.3552, 0.5958], ["O", 0.1218, 0.6258, 0.9825], ["O", 0.4375, 0.4631, 0.471], ["O", 0.9859, 0.4596, 0.6845], ["Sc", 0.8555, 0.0588, 0.6028], ["O", 0.7793, 0.2153, 0.4937], ["O", 0.0974, 0.6142, 0.8192], ["Sc", 0.6758, 0.8228, 0.812], ["O", 0.7679, 0.9514, 0.9609], ["O", 0.773, 0.5126, 0.7114], ["O", 0.9596, 0.1778, 0.6505], ["O", 0.5382, 0.9599, 0.7997], ["Sc", 0.787, 0.8569, 0.6905], ["O", 0.1793, 0.8921, 0.6379], ["O", 0.8481, 0.6445, 0.5655], ["O", 0.4594, 0.2121, 0.8637], ["O", 0.8368, 0.7187, 0.8137], ["O", 0.5512, 0.3425, 0.6512], ["O", 0.1834, 0.657, 0.7307], ["O", 0.045, 0.6761, 0.6616], ["Sc", 0.5906, 0.1864, 0.9111], ["Sc", 0.1754, 0.5298, 0.6825], ["Sc", 0.9553, 0.3695, 0.7397], ["O", 0.1393, 0.9457, 0.8867], ["Sc", 0.7905, 0.819, 0.5436], ["O", 0.5514, 0.0435, 0.4746], ["Al", 0.5704, 0.9824, 0.7433], ["O", 0.2145, 0.1666, 0.9031], ["O", 0.3627, 0.6131, 0.7902], ["O", 0.625, 0.6344, 0.9886], ["Sc", 0.1725, 0.2332, 0.6698], ["Sc", 0.5233, 0.854, 0.8976], ["O", 0.5785, 0.3068, 0.5375], ["O", 0.3923, 0.9776, 0.8845], ["Sc", 0.465, 0.4496, 0.5311], ["O", 0.3054, 0.8999, 0.8042], ["Al", 0.6378, 0.4674, 0.6811], ["Al", 0.9598, 0.5515, 0.5399], ["Sc", 0.6207, 0.1285, 0.5223], ["Sc", 0.3954, 0.0533, 0.8273], ["Sc", 0.421, 0.7834, 0.779], ["Al", 0.9975, 0.7398, 0.8227], ["O", 0.3001, 0.5724, 0.6374], ["O", 0.7066, 0.8978, 0.7468], ["O", 0.8951, 0.7088, 0.7282], ["O", 0.9404, 0.3973, 0.5566], ["Sc", 0.808, 0.6379, 0.8801], ["O", 0.3921, 0.2284, 0.7808], ["Sc", 0.0751, 0.0014, 0.5336], ["Sc", 0.9303, 0.3532, 0.624], ["O", 0.2751, 0.3574, 0.7003]]}, "definitions": "The barrier for holes is the channel's valence edge less the insulator's, and that for electrons is the insulator's conduction edge less the channel's. By our own rule, the glass's valence edge passes over one filled level for every 20 anions, which in oxides usually puts it 0.2 to 0.7 eV under the highest, and with nitrogen can put it further. Its conduction edge passes over up to as many empty levels that are spread over fewer than ten atoms.", "run_times": ["r²SCAN and HSE06 on the channel's crystal in our DFT code (8 atoms): 26 s on 16 vCPUs (Intel Xeon).", "melt, quench and vibrations of the glass with PET-MAD, 6 runs (115 atoms): 2,468 to 2,528 s each on 4 vCPUs (AMD EPYC).", "r²SCAN relaxation of the glass in our DFT code, 6 runs (115 atoms): 87 to 407 s each on 16 vCPUs (AMD EPYC, Intel Xeon).", "levels of the glass in our DFT code, once with HSE06 and twice with dielectric-dependent PBE0, 6 runs (115 atoms): 326 to 812 s each on 16 vCPUs (AMD EPYC, Intel Xeon).", "melt and quench of the insulator on the channel with PET-MAD, 10 runs (229 atoms): 673 to 4,716 s each on 16 vCPUs (AMD EPYC, Intel Xeon).", "r²SCAN relaxation of the stack in our DFT code, 10 runs (229 atoms): 93 to 217 s each on 16 vCPUs (AMD EPYC)."]}